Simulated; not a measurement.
{"formula": "Zr2Pd", "space_group": "I4/mmm", "property": "surface energy and work function", "of": {"face": "(1 0 1)", "terminations": ["Zr, with Zr at 1.00 Å beneath it as cut", "Pd, with Zr at 1.09 Å beneath it as cut"]}, "method": {"name": "r²SCAN on a slab", "program": "our DFT code", "known_error": "In our r²SCAN tests, work functions were 0.2 eV too low on average and up to 0.7 (37 faces of 16 crystals), and five elements' mean surface energies within 21% of measurement; compounds' are untested."}, "notes": ["The surface stress is rough: in our test on one face of a metal, it went from 0.8 to 1.9 N/m with the mesh and the thickness.", "The slab's two sides differ, so its energy and stress are their means, and any pair of numbers is in the order of the terminations.", "The slab is bare and stoichiometric. A learned potential (PET-OMat) chose its cut and starting positions, from which r²SCAN relaxed it, with its middle held. A reconstruction may have been missed, and no other thickness was tried."], "caution": "The crystal's structure or ground state is in some doubt; see the notes after the results.", "values": {"mean_surface_energy_J_per_m2": 1.98, "work_function_eV": [3.47, 3.98], "mean_tensile_surface_stress_averaged_over_directions_N_per_m": 1.7, "outer_atoms_move_out_from_slab_middle_A": [{"Zr": -0.13}, {"Pd": -0.28}]}, "structure": {"cell": {"a": 3.333, "c": 10.812}, "sites": [["Zr", "4e", 0, 0, 0.3436], ["Pd", "2a", 0, 0, 0]], "relaxed_in": "r²SCAN", "starting_structure": "a measured one from the Crystallography Open Database", "slab": {"atoms": 15, "thickness_A": 15.9, "surface_cell": {"a": 3.33, "b": 5.9, "gamma": 106.4}}}, "ground_state": {"method": "r²SCAN", "program": "our DFT code", "energy_above_hull_meV_per_atom": 0, "magnetic_order": "none"}, "notes_on_the_results": {"notes": ["The cut breaks 21.2 Zr–Pd (2.90 Å), 21.2 Zr–Zr (3.11 to 3.33 Å) and 5.3 Pd–Pd (3.33 Å) bonds per nm², for the two new faces together.", "Another cut of this face gives 1.95 J/m².", "The remaining notes are on the crystal's structure and ground state.", "Only estimates put some other structures of this formula higher, so one may still be lower. They rest partly on a stored DFT result in VASP's r²SCAN, shifted by a fit to the scale of our DFT code's r²SCAN, and partly on a structure that a learned potential relaxed, and DFT didn't."]}, "run_times": {"this_property": ["The learned potential PET-OMat, first guess at the structure, which DFT may not use (3 atoms): 8 s on 4 vCPUs (AMD EPYC).", "The learned potential PET-OMat, screening and relaxations of candidate slabs, 3 runs (at most 112 atoms): from 29 s (1 face) to 2.0 min (13 faces) on 16 vCPUs (AMD EPYC), summing to 3.0 min.", "Our DFT code, r²SCAN relaxation in a fixed cell, 4 runs (cell with vacuum): from 27 s (18 atoms, 64 k-points, 4 steps) to 1.9 min (15 atoms, 121 k-points, 8 steps) on 16 vCPUs, summing to 4.2 min.", "Our DFT code, r²SCAN relaxation in a fixed cell (9 atoms, 121 k-points, cell with vacuum, 4 steps): 27 s on 4 vCPUs (AMD EPYC).", "Our DFT code, r²SCAN single point, 6 runs: from 10 s (6 atoms, 12×12×12 k-mesh) to 68 s (15 atoms, 170 k-points, cell with vacuum) on 16 vCPUs (AMD EPYC), summing to 3.7 min.", "Our DFT code, r²SCAN single point, 4 runs: from 24 s (9 atoms, 289 k-points, cell with vacuum) to 47 s (3 atoms, 3,672 k-points) on 4 vCPUs (AMD EPYC), summing to 2.4 min.", "Together these used 3.1 vCPU-hours.", "These runs were for 5 cuts of its faces together."]}}